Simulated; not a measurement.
{"formula": "Ru6Ga5Ge", "space_group": "Cmmm", "property": "relaxed structure and formation energy", "method": {"name": "r²SCAN", "program": "dft", "known_error": "On alloys and other crystals with few anions or none in our tests, it missed measured formation enthalpies by 0.05 eV per atom and volumes by 1.5% on average. Its competing phases and elements may have used any of our builds. Put on one zero, their energies agreed within 0.13 meV per atom in nine of ten, but about one magnetic run in fifty ended in another state."}, "notes": ["A learned potential took the relaxation's first steps, and DFT finished it. No distortion of lower symmetry was looked for, except any that an order of spins or orbitals brings, so the crystal may be unstable against one.", "The hull is built from a list of measured and predicted phases of these elements, in the same method. Most of those were relaxed by a learned potential and then loosely by DFT, which in a few left the potential's cell as it was.", "In our tests the cohesive energies of 22 transition metals missed by 0.4 eV per atom on average, and a compound carries its elements' errors in proportion.", "The states at the Fermi level are averaged over about 0.1 eV.", "A label such as Ru1 counts that element's sites, in the structure's order.", "The formation energy is relative to hcp Ru, α-Ga and diamond Ge.", "Our list of phases has no other structure of this formula, so none was compared."], "structure": {"cell": {"a": 4.239, "b": 12.725, "c": 5.997}, "sites": [["Ru", "4k", 0, 0, 0.2571], ["Ru", "8n", 0, 0.336, 0.2503], ["Ga", "2b", 0.5, 0, 0], ["Ga", "4i", 0, 0.1665, 0], ["Ga", "4j", 0, 0.1707, 0.5], ["Ge", "2c", 0.5, 0, 0.5]], "relaxed_in": "r²SCAN", "before_relaxation": {"source": "a calculated one from the Alexandria database", "space_group": "Cmmm", "cell": {"a": 4.286, "b": 12.864, "c": 6.063}, "sites": [["Ru", "4k", 0, 0, 0.2563], ["Ru", "8n", 0, 0.3359, 0.2505], ["Ga", "2b", 0.5, 0, 0], ["Ga", "4i", 0, 0.1666, 0], ["Ga", "4j", 0, 0.1703, 0.5], ["Ge", "2c", 0.5, 0, 0.5]]}}, "values": {"formation_energy_eV_per_atom": -0.322, "energy_above_hull_meV_per_atom": 0, "cohesive_energy_eV_per_atom": 4.98, "band_gap_eV": 0.0, "states_at_fermi_level_per_eV_per_atom": 0.79, "unenhanced_sommerfeld_coefficient_mJ_per_K2_per_mol_of_atoms": 1.86, "density_g_per_cm3": 10.55, "volume_Å3_per_atom": 13.48, "magnetic_order": "none", "dimensions_of_bonding": 3, "is_polar": false, "nearest_neighbours_Å": {"Ru–Ga": 2.57, "Ru–Ge": 2.57}, "neighbours": {"Ru1": "2 Ge at 2.57 Å, 6 Ga at 2.62 Å and 6 Ru (1 at 2.91, 4 at 2.97 and 1 at 3.08 Å)", "Ru2": "1 Ge at 2.57 Å, 7 Ga at 2.57 to 2.63 Å and 6 Ru at 2.97 to 3.05 Å", "Ga1": "8 Ru (4 at 2.57 and 4 at 2.62 Å), 4 Ga at 3.00 Å and 2 Ge at 3.00 Å", "Ga2": "8 Ru (4 at 2.60, 2 at 2.62 and 2 at 2.63 Å) and 6 Ga at 3.00 Å", "Ga3": "8 Ru (2 at 2.58, 4 at 2.60 and 2 at 2.62 Å), 4 Ga (2 at 2.93 and 2 at 3.00 Å) and 2 Ge at 3.03 Å", "Ge": "8 Ru at 2.57 Å and 6 Ga (2 at 3.00 and 4 at 3.03 Å)"}, "lowest_mixture_of_other_formulas": [{"formula": "Ru3Ga2Ge", "space_group": "Cmmm", "share_of_atoms": 0.5, "formation_energy_eV_per_atom": -0.314, "structure_is_by_analogy": true}, {"formula": "RuGa2", "space_group": "Fddd", "share_of_atoms": 0.375, "formation_energy_eV_per_atom": -0.439, "structure_is_from": "the Materials Project"}, {"formula": "Ru", "share_of_atoms": 0.125}], "energy_above_that_mixture_meV_per_atom": 0}, "notes_on_the_results": {"notes": ["The relaxed crystal is itself among the listed phases, one from Alexandria.", "No lower state came from starting with parallel or opposed spins."]}, "run_times": {"relaxation_and_ground_state": ["The learned potential PET-MAD, first guess at the structure, which DFT may not use (12 atoms): 10 s on 4 vCPUs (Intel Xeon).", "r²SCAN single point, 10 runs: from 14 s (12 atoms, 192 k-points, spin-polarised, light settings) to 71 s (24 atoms, 96 k-points, spin-polarised, light settings) on 4 vCPUs (Intel Xeon), summing to 5.2 min.", "r²SCAN single point (12 atoms, 192 k-points, spin-polarised, light settings): 5 s on 16 vCPUs (AMD EPYC).", "r²SCAN relaxation (12 atoms, 216 k-points, 5 steps): 19 s on 4 vCPUs (AMD EPYC 9R45).", "r²SCAN single point with band energies (12 atoms, 270 k-points, bands at 220 k-points): 28 s on 4 vCPUs (AMD EPYC).", "Together these used 26 vCPU-minutes."]}}